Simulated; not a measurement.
{"formula": "CeOF", "space_group": "R-3m", "property": "relaxed structure and formation energy", "method": {"name": "r²SCAN+U (U = 1 eV on Ce)", "program": "dft", "known_error": "On oxides and halides of Ce and uranium in our tests, it missed measured formation enthalpies by 0.04 eV per atom on average."}, "notes": ["A learned potential took the relaxation's first steps, and DFT finished it. No distortion of lower symmetry was looked for, except any that an order of spins or orbitals brings, so the crystal may be unstable against one.", "The hull is built from a list of measured and predicted phases of these elements, in the same method. Most of those were relaxed by a learned potential and then loosely by DFT, which in a few left the potential's cell as it was.", "The energies of the metals with a U, and of O₂, F₂ and Cl₂, each have a shift that is fitted to measured formation enthalpies.", "In our tests on fluorides of Cr and Co, the method favoured the metal's higher valence by about 0.2 eV per metal atom, which bears on the energy above the hull.", "The formation energy is relative to Ce's fitted energy, O₂'s fitted energy and F₂'s fitted energy.", "The relaxed crystal is itself among the listed phases, one from the Materials Project.", "In our tests on UO₂, CeO₂ and CeF₃, the gap in r²SCAN+U was about 1 to 3 eV too narrow (against the measured gaps in Chen and Kaltsoyannis, J. Phys. Chem. C 126, 11426, 2022; Lukens et al., Chemical Science, 2023; and Itoh et al., Journal of Luminescence, 2009).", "r²SCAN+U can choose the wrong magnetic order, or give one to a crystal that really has none."], "caution": "Some of these results are doubtful; see the notes after them.", "values": {"formation_energy_eV_per_atom": -4.181, "energy_above_hull_meV_per_atom": 0, "band_gap_eV": 1.44, "gap_is_direct": false, "least_direct_gap_eV": 1.6, "density_g_per_cm3": 6.27, "volume_Å3_per_atom": 15.47, "magnetic_order": "ferromagnetic", "kind_of_order_is_decided_in_this_method": false, "net_moment_μB_per_formula_unit": 1.0, "dimensions_of_bonding": 3, "is_polar": false, "nearest_neighbours_Å": {"Ce–O": 2.39, "Ce–F": 2.56}, "neighbours": {"Ce": "4 O at 2.39 Å and 4 F (3 at 2.56 and 1 at 2.59 Å) [CeO₄F₄ cube]", "O": "4 Ce at 2.39 Å", "F": "4 Ce (3 at 2.56 and 1 at 2.59 Å)"}, "shortest_distances_of_other_pairs_Å": {"Ce–Ce": 3.8}, "lowest_mixture_of_other_formulas": [{"formula": "Ce5O4F7", "space_group": "C2", "share_of_atoms": 0.762, "formation_energy_eV_per_atom": -4.246, "structure_is_by_analogy": true}, {"formula": "Ce2O3", "space_group": "Ia-3", "share_of_atoms": 0.238, "formation_energy_eV_per_atom": -3.795, "structure_is_from": "the Materials Project"}], "energy_above_that_mixture_meV_per_atom": -43}, "structure": {"cell": {"a": 4.001, "c": 20.091}, "sites": [["Ce", "6c", 0, 0, 0.2416], ["O", "6c", 0, 0, 0.1227], ["F", "6c", 0, 0, 0.3704]], "relaxed_in": "r²SCAN+U (U = 1 eV on Ce)", "before_relaxation": {"source": "a calculated one from the Open Quantum Materials Database", "space_group": "R-3m", "cell": {"a": 4.006, "c": 19.991}, "sites": [["Ce", "6c", 0, 0, 0.2423], ["O", "6c", 0, 0, 0.1219], ["F", "6c", 0, 0, 0.3702]]}}, "notes_on_the_results": {"notes": ["Through its 4 O and 4 F, Ce shares edges with 12 Ce.", "Another structure of this formula, one from the Materials Project in space group P4/nmm, lies 4 meV per atom below the crystal, which counts as a tie, and has nearly the same volume.", "The magnetic order is undecided, since the lowest states are too close to rank with confidence.", "An order of the f orbitals strains the crystal by up to 0.4% and shifts atoms by up to 0.01 Å, which is averaged out in the structure that is given.", "Occupations of the f shells' natural orbitals, out of 1 for each spin, with U = 1 eV on Ce: Ce, majority 0.99, 0.04, 0.02 × 2, 0.01 × 3 and minority 0.03, 0.01 × 6.", "The electrons with a U may settle in several states, and this is the lowest that a search found in this cell. The orbitals with a U have less symmetry than the starting structure, and the atoms were free to follow. The moment on Ce is the spin alone, without the orbital moment, which opposes the spin and is usually larger.", "The band gap is indirect, from Γ to a point near k = (0.33, 0.33, 0.5). Both edges of the gap belong to the majority spin. The least direct gap within one spin lies at a point near k = (0.32, 0.31, 1.33). Here k is in the reciprocal axes of the conventional cell."]}, "run_times": {"relaxation_and_ground_state": ["The learned potential PET-MAD, first guess at the structure, which DFT may not use (6 atoms): 12 s on 4 vCPUs (AMD EPYC).", "r²SCAN+U single point, 21 runs: from 12 s (6 atoms, 64 k-points, light settings) to 3.6 min (6 atoms, 108 k-points, spin-polarised) on 4 vCPUs (Intel Xeon), summing to 20 min.", "r²SCAN+U search for the lowest filling of the orbitals, 3 runs (6 atoms, spin-polarised, light settings): from 63 s (30 k-points) to 2.4 min (32 k-points) on 4 vCPUs (Intel Xeon), summing to 5.5 min.", "r²SCAN+U relaxation, with its SCF unconverged, 2 runs (6 atoms, spin-polarised): 2.1 min (96 k-points) and 6.1 min (108 k-points, 2 steps) on 4 vCPUs (Intel Xeon).", "r²SCAN+U relaxation, with its SCF unconverged, 3 runs (spin-polarised): from 2.8 min (6 atoms, 480 k-points) to 3.0 min (12 atoms, 240 k-points) on 16 vCPUs (Intel Xeon), summing to 8.7 min.", "r²SCAN+U relaxation, 5 runs (spin-polarised): from 3.0 min (6 atoms, 96 k-points, 7 steps) to 6.2 min (12 atoms, 240 k-points, 2 steps) on 16 vCPUs (Intel Xeon), summing to 24 min.", "r²SCAN+U relaxation (6 atoms, 108 k-points, spin-polarised, 14 steps): 14 min on 4 vCPUs (Intel Xeon).", "r²SCAN+U single point with band energies (6 atoms, 480 k-points, bands at 166 k-points, spin-polarised): 78 s on 16 vCPUs (Intel Xeon).", "r²SCAN+U single point with band energies (6 atoms, 480 k-points, bands at 28 k-points, spin-polarised): 2.0 min on 4 vCPUs (Intel Xeon).", "Together these used 12 vCPU-hours."]}}